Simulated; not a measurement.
{"material": "amorphous Zr₁O₁.₄₅N₀.₃₆ on SiGe", "family": "amorphous insulators on silicon, germanium and other cubic channels", "design": {"channel": "SiGe", "host": "Zr", "guest": null, "share": 0.4, "nitrogen": 0.2}, "what": "band alignment of amorphous Zr₁O₁.₄₅N₀.₃₆ and SiGe(001), as the mean of 10 stacks", "method": "A stack is periodic, with two abrupt interfaces on SiGe(001), and has no native oxide, interlayer, hydrogen or fixed charge. The insulator has just enough extra anions to take the electrons of the faces' cut bonds. The channel is an unstrained, ordered cell of eight atoms, and not a random alloy. The insulator was melted and quenched between the faces by the learned potential PET-MAD, with every mass set to 25 u, under restraints that keep the channel whole, its back bonds free of anions, the anions apart and the film unpolarised. Then r²SCAN relaxed it for up to about eight steps at one k-point, with the channel's inner planes held, and lined up the two sides by the potentials at their atoms. The insulator's edges are medians over 6 cells of the glass alone, which PET-MAD quenched and r²SCAN relaxed. They are from PBE0 with 1/ε∞ of exact exchange, in one snapshot of PET-MAD's zero-point and 300 K vibrations. The channel's edges are HSE06's at r²SCAN's lattice, with the valence edge raised as spin–orbit coupling raises r²SCAN's. The code is our DFT code, but for the channel's lattice and spin–orbit shift and the glass's ε∞, which are VASP's. The optical permittivity is from r²SCAN in VASP.", "check_against_measurements": {"summary": "This method failed its check, against internal photoemission from one group on 12 channels and photoemission from seven groups on silicon. Between channels, a change in the insulator's conduction edge over the channel's valence edge was 0.68 eV off (root mean square), where 0.5 was allowed and predicting no change gives 0.70. A change of insulator was 0.69 eV off for electrons, against 0.64, and 0.87 for holes, against 0.92. Without silica, both were about twice as far off as predicting no change. Against internal photoemission, the conduction edges of insulators other than silica lay 0.5 eV too low on silicon, on average, and 0.5 eV too high on germanium. Barriers for holes were 0.7 eV too high on average, and Al₂O₃'s and HfO₂'s on silicon 0.9 to 2.3 eV too high. Nine of the alloy channels weren't compared, SiGe among them. The channel's gap, which the barrier for electrons subtracts, is unchecked, as are the density, the permittivity and the bonds.", "properties": {}}, "caveats": ["The potential feels no long-range field, and it sets where the ions near the interface end up, and so the interface's dipole. Melting eight pairs again in r²SCAN moved their mean barriers by up to 0.7 eV, and the standard errors leave that out.", "A stack has a gap if r²SCAN gives it over 0.3 eV at its one k-point. The others are averaged in, and the mean is unsound if they are the majority.", "By our own rule, a cell is partly crystallised if its cations' strongest Bragg peak is over half a perfect crystal's. Glassy ones have 0.15 to 0.4 of it, and some lie between.", "The hybrid's gaps of these glasses can miss those of real films by about 2 eV either way. Silica's is 9.9 eV against a measured 8.9 (Afanas'ev and Stesmans, 2000)."], "percent_of_stacks_with_a_gap": 70.0, "channel_gap_ev": 0.881, "values": {"electron_barrier_ev": 1.095, "hole_barrier_ev": 2.163, "insulator_gap_ev": 4.139, "density_g_cm3": 5.311, "optical_permittivity": 5.245}, "standard_errors_of_sampling": {"electron_barrier_ev": 0.111, "hole_barrier_ev": 0.133, "insulator_gap_ev": 0.075, "density_g_cm3": 0.037, "optical_permittivity": 0.016}, "standard_deviation_between_stacks_ev": 0.322, "with_the_glass_edges_from": {"r2scan": {"electron_barrier_ev": 0.721, "hole_barrier_ev": 1.673}, "hse06": {"electron_barrier_ev": 1.025, "hole_barrier_ev": 2.198}, "dielectric_dependent_pbe0_at_rest": {"electron_barrier_ev": 1.196, "hole_barrier_ev": 2.307}}, "partly_crystallised_but_counted_with_the_rest": {"stacks": "0 of 10", "cells_of_the_glass": "0 of 6"}, "definitions": "The barrier for holes is the channel's valence edge less the insulator's, and that for electrons is the insulator's conduction edge less the channel's. By our own rule, the glass's valence edge passes over one filled level for every 20 anions, which in oxides usually puts it 0.2 to 0.7 eV under the highest, and with nitrogen can put it further. Its conduction edge passes over up to as many empty levels that are spread over fewer than ten atoms.", "run_times": ["r²SCAN and HSE06 on the channel's crystal in our DFT code (8 atoms): 40 s on 16 vCPUs (AMD EPYC).", "melt, quench and vibrations of the glass with PET-MAD, 6 runs (101 atoms): 2,112 to 2,162 s each on 4 vCPUs (AMD EPYC).", "r²SCAN relaxation of the glass in our DFT code, 6 runs (101 atoms): 88 to 740 s each on 16 vCPUs (AMD EPYC).", "levels of the glass in our DFT code, once with HSE06 and twice with dielectric-dependent PBE0, 6 runs (101 atoms): 194 to 850 s each on 16 vCPUs (AMD EPYC, Intel Xeon).", "melt and quench of the insulator on the channel with PET-MAD, 10 runs (221 atoms): 585 to 2,025 s each on 16 vCPUs (AMD EPYC, Intel Xeon).", "r²SCAN relaxation of the stack in our DFT code, 10 runs (221 atoms): 168 to 364 s each on 16 vCPUs (AMD EPYC)."]}